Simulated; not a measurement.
{"formula": "Co2Zn3Si", "space_group": "Fd-3m", "property": "orbital make-up of the electronic states", "method": {"name": "r²SCAN, with Löwdin's projections of the states", "program": "our DFT code", "known_error": "In our tests on 61 crystals, our DFT code and VASP agreed within 0.05 eV on a centre and 1 point on a share nine times in ten, but another choice of orbitals often changes a share by 10 to 60% of itself, and typically moves a centre by 0.1 eV, or by 0.3 for an early metal's d and 0.7 for a metal's p."}, "notes": ["Our DFT code projects the states on free atoms' orbitals, made orthogonal by Löwdin's method, and our own script averages over energy, so counts and shares are approximate.", "A shell's centre is the mean energy of the middle 80% of its filled states, over all its element's atoms, and its marks are the means around their 10% and 90% points. Its count includes its share of the bonds, so a formally empty shell has one too.", "In our tests against measurement (in arXiv:1505.05245 and arXiv:2007.11150), r²SCAN put the d states of Zn and Cd 1.6 to 3.2 eV too high.", "Energies are from the Fermi level, and states are counted down to −12 eV, or −17 for Zn 3d and Si 3p. A shell may have gaps between its marks, so its centre is a mean and needn't be a level. Weight in a distant band can pull a mark far out, and the centre too.", "Densities of states are of both spins, and are converged to about 5%, except beside narrow peaks and in dips. Those at the Fermi level are averaged over about 0.1 eV, so beside a steep edge they take in its tail.", "The rest of the states lies in shells that aren't named, such as most elements' outer s, or in no orbital, as between the atoms. Most metals' empty p shells aren't projected on, so their neighbours' counts and shares take in part of that weight.", "The remaining notes are on the crystal's structure and ground state.", "r²SCAN puts the magnetic metals Cr, Fe and Co too low in energy beside many of their compounds, so one that has been made can seem unstable, most of all where that element is among its competing phases.", "r²SCAN can give a metal moments that are too large, or that the real one lacks, and can choose the wrong order."], "values": {"filled_shells": {"Co 3d": {"electrons_per_atom": 8.2, "centre_eV": -2.01, "lower_mark_eV": -4.3, "upper_mark_eV": -0.9}, "Zn 3d": {"electrons_per_atom": 10.0, "centre_eV": -7.64, "lower_mark_eV": -8.2, "upper_mark_eV": -7.0}, "Si 3p": {"electrons_per_atom": 3.3, "centre_eV": -4.96, "lower_mark_eV": -8.3, "upper_mark_eV": -1.8}}, "states_at_the_fermi_level_per_eV_per_atom": 0.26, "mean_states_per_eV_per_atom_in_ranges_from_the_fermi_level": {"−1.5 to 0 eV": 0.86, "−0.3 to 0 eV": 0.25, "0 to 0.3 eV": 0.4, "0 to 1.5 eV": 0.32}, "shares_at_the_fermi_level_percent": {"Co 3d": 58, "Si 3p": 11, "Zn 3d": 1, "the rest": 30}, "states_at_the_fermi_level_per_eV_per_atom_of_its_element": {"Co 3d": 0.45, "Zn 3d": 0.007, "Si 3p": 0.17}}, "structure": {"origin_choice": 2, "cell": {"a": 10.553}, "sites": [["Co", "32e", 0.2099, 0.2099, 0.2099], ["Zn", "48f", 0.437, 0.125, 0.125], ["Si", "16c", 0, 0, 0]], "relaxed_in": "r²SCAN", "starting_structure": "a guess, made by putting other elements into another crystal's structure, and relaxing or resizing it with learned potentials"}, "ground_state": {"method": "r²SCAN", "program": "our DFT code", "energy_above_hull_meV_per_atom": 8, "magnetic_order": "antiferromagnetic"}, "notes_on_the_results": {"notes": ["Within 1.5 eV of the Fermi level the density of states, per eV and atom and averaged over about 0.1 eV, is highest (2.05) at −1.15 eV. It stays above half of that from −1.48 to −0.88 eV. Within 1.5 eV of the Fermi level it is lowest (0.041) at the upper end of that range."]}, "run_times": {"this_property": ["Our DFT code, r²SCAN single point with density of states (24 atoms, 6×6×6 k-mesh, 11×11×11 k-mesh for the density of states, spin-polarised): 90 s on 16 vCPUs (AMD EPYC)."]}}